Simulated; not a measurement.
{"formula": "ZnSn4", "space_group": "I4/mmm", "property": "relaxed structure and formation energy", "method": {"name": "r²SCAN", "program": "dft", "known_error": "On alloys and other crystals with few anions or none in our tests, it missed measured formation enthalpies by 0.05 eV per atom and volumes by 1.5% on average. Its competing phases and elements may have used any of our builds. Put on one zero, their energies agreed within 0.13 meV per atom in nine of ten, but about one magnetic run in fifty ended in another state."}, "notes": ["The values with spin–orbit coupling rest on a further run, with no atom moved. All the others leave it out.", "The hull is built from a list of measured and predicted phases of these elements, in the same method. Most of those were relaxed by a learned potential and then loosely by DFT, which in a few left the potential's cell as it was.", "The states at the Fermi level are averaged over about 0.1 eV.", "The formation energy is relative to hcp Zn and grey Sn.", "Our list of phases has no other structure of this formula, so none was compared.", "r²SCAN puts grey tin, the reference for Sn, about 0.1 eV per atom too far below white tin, the metal (against the real difference in Mehl et al., arXiv:2010.07168). So a metal's formation energy can be about 0.1 eV too high for each Sn atom, as our fit to measured intermetallics also finds, with a wide scatter. That changes its energy above the hull only where elemental Sn is a competing phase."], "structure": {"cell": {"a": 4.467, "c": 13.292}, "sites": [["Zn", "2a", 0, 0, 0], ["Sn", "8g", 0, 0.5, 0.1355]], "relaxed_in": "r²SCAN", "before_relaxation": {"source": "a calculated one from the Open Quantum Materials Database", "space_group": "Ccce", "origin_choice": 2, "cell": {"a": 6.56, "b": 12.127, "c": 6.553}, "sites": [["Zn", "4a", 0, 0.25, 0.25], ["Sn", "16i", 0.1665, 0.1184, 0.5759]]}}, "values": {"formation_energy_eV_per_atom": 0.169, "energy_above_hull_meV_per_atom": 169, "cohesive_energy_eV_per_atom": 2.73, "band_gap_eV": 0.0, "states_at_fermi_level_per_eV_per_atom": 0.44, "unenhanced_sommerfeld_coefficient_mJ_per_K2_per_mol_of_atoms": 1.05, "density_g_per_cm3": 6.76, "volume_Å3_per_atom": 26.52, "magnetic_order": "none", "formation_energy_with_spin_orbit_eV_per_atom": 0.171, "band_gap_with_spin_orbit_eV": 0.0, "states_at_fermi_level_with_spin_orbit_per_eV_per_atom": 0.45, "dimensions_of_bonding": 3, "is_polar": false, "nearest_neighbours_Å": {"Zn–Sn": 2.87}, "neighbours": {"Zn": "8 Sn at 2.87 Å [cube]", "Sn": "2 Zn at 2.87 Å and 5 Sn (1 at 3.04 and 4 at 3.16 Å)"}, "lowest_mixture_of_other_formulas": [{"formula": "Sn", "share_of_atoms": 0.8}, {"formula": "Zn", "share_of_atoms": 0.2}], "energy_above_that_mixture_meV_per_atom": 169}, "notes_on_the_results": {"notes": ["DFT reaches this structure both by itself and after a learned potential has taken the relaxation's first steps. No distortion of lower symmetry was looked for, except any that an order of spins or orbitals brings, so the crystal may be unstable against one.", "The crystal's relaxation began in space group Ccce with 10 atoms in the primitive cell, and ended within 0.03 Å of the higher symmetry of space group I4/mmm.", "No moments survive from a start with parallel spins."]}, "run_times": {"relaxation_and_ground_state": ["The learned potential PET-MAD, first guess at the structure, which DFT may not use (10 atoms): 12 s on 4 vCPUs (AMD EPYC).", "r²SCAN single point, 7 runs: from 4 s (5 atoms, 243 k-points, light settings) to 14 s (10 atoms, 144 k-points, spin-polarised, light settings) on 4 vCPUs (AMD EPYC), summing to 57 s.", "r²SCAN relaxation, 5 runs: from 7 s (10 atoms, 144 k-points, 3 steps) to 19 s (10 atoms, 144 k-points, 11 steps) on 16 vCPUs (AMD EPYC), summing to 63 s.", "r²SCAN relaxation, 2 runs: 14 s (5 atoms, 288 k-points, 7 steps) and 15 s (10 atoms, 72 k-points, 6 steps) on 4 vCPUs (AMD EPYC).", "r²SCAN single point with band energies (5 atoms, 400 k-points, bands at 304 k-points): 7 s on 16 vCPUs (AMD EPYC).", "r²SCAN single point with density of states (5 atoms, 147 k-points, 1,176-point k-mesh for the density of states): 8 s on 4 vCPUs (AMD EPYC).", "r²SCAN+SOC single point with density of states (5 atoms, 147 k-points, 1,176-point k-mesh for the density of states): 17 s on 16 vCPUs (AMD EPYC).", "Together these used 30 vCPU-minutes."]}}